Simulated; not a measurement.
{"conductor": "W (bcc)", "boundary": "Σ3 (11-1)/(-1-15)[1-10] asymmetric tilt boundary", "disorientation_deg": 60.0, "series": ["The resistance of grain boundaries in W (bcc): the misorientation of the (111) twin, on other planes through [1-10]", "The resistance of the Σ3 (11-1)/(-1-15)[1-10] asymmetric tilt boundary in cubic conductors"], "method": "Landauer transmission at zero bias between two semi-infinite perfect crystals, from plane-wave PAW DFT in our DFT code, in r²SCAN, PBEsol, LAK (the meta-GGA of Lebeda, Aschebrock and Kümmel) and PBEsol+SOC (with spin–orbit coupling), all on one structure. The junction's potential comes from a slab of 160 atoms, with about 15 Å or more of each crystal, k-points that span 38 Å or more, a Gaussian smearing of 0.1 eV and no search for lower electronic states. Each crystal's potential comes from a bulk run of its own. The plane waves fade out smoothly around 330 eV in r²SCAN, 330 eV in PBEsol, 570 eV in LAK and 330 eV in PBEsol+SOC. The conductance per area, G, is averaged over the electrons' energies at 300 K, with the atoms at rest, and is summed over 404 inequivalent k-points in r²SCAN, which the program refined. With G₁ and G₂ the perfect crystals' ballistic conductances, the specific resistance is 1/G − (1/G₁ + 1/G₂)/2, a formula that takes the arriving electrons' directions to be randomised. 1 fΩ m² is 10⁻¹⁵ Ω m². In r²SCAN, PBEsol, LAK and PBEsol+SOC we left out the program's second self-consistent run, at 300 K and on refined k-points.", "structure_found_by": "The clean boundary is flat, ordered and at 0 K. 1,536 trials on interatomic potentials, ranked by the learned potential PET-MAD, proposed its forms. r²SCAN relaxed the best in a periodic bicrystal, whose boundaries are about 14 Å apart, and this is the lowest that ended soundly, or the simplest that ties with it. It was then set between two perfect crystals at r²SCAN's lattice, which were held at the offset of that bicrystal's grains, and r²SCAN relaxed the 19 Å between them again, in a slab with about 7 Å or more of each.", "tests": "On 15 ordered grain boundaries in 11 conductors, 25 Å of each crystal in the slab changed the resistance by at most 0.5%. Relaxing a region about 10 Å thicker around each of those boundaries changed its resistance by at most 2%. As a second code, SIESTA with TBtrans repeated 200 of our smaller ordered boundaries in PBEsol, on the same structures and by the same formula. Of those, 95 had a guest, and 183 were drawn at random. It gave no result on 2 more. Our DFT code's whole resistance differed from SIESTA's by a median 1.3%, and by at most 20%.", "lab_check": "This method missed its lab check. As a share of what measured polycrystals show for each boundary crossed, which is itself uncertain by up to twofold, the median resistance of clean coincidence boundaries was about 90% in Al, 20% in Cu and 20% in Ni. Against less certain measurements it was about 50% in Au and 80% in Mo. Aluminium's coherent twin resisted 9 times as much as in its one measurement, in each of two programs. Earlier studies by this method missed too, as real boundaries in bulk metals resisted more than the calculated ones.", "results": {"r²SCAN": {"specific_resistance_fOhm_m2": 1.21, "conductance_per_fOhm_m2": 0.4209, "perfect_crystal's_ballistic_conductance_per_fOhm_m2": {"lower grain": 0.843, "upper grain": 0.876}, "percent_of_channels_reflected": {"lower grain": 50.0, "upper grain": 51.9}, "percent_that_must_reflect_for_want_of_a_channel_at_the_same_wavevector_of_this_cell": {"lower grain": 7.0, "upper grain": 11.0}, "program's_estimate_of_the_k_sum's_error_in_the_conductance_percent": 0.8}, "PBEsol": {"specific_resistance_fOhm_m2": 1.13, "conductance_per_fOhm_m2": 0.4564, "perfect_crystal's_ballistic_conductance_per_fOhm_m2": {"lower grain": 0.928, "upper grain": 0.956}, "percent_of_channels_reflected": {"lower grain": 50.8, "upper grain": 52.2}, "percent_that_must_reflect_for_want_of_a_channel_at_the_same_wavevector_of_this_cell": {"lower grain": 8.0, "upper grain": 11.0}, "program's_estimate_of_the_k_sum's_error_in_the_conductance_percent": 0.9}, "LAK": {"specific_resistance_fOhm_m2": 1.46, "conductance_per_fOhm_m2": 0.3578, "perfect_crystal's_ballistic_conductance_per_fOhm_m2": {"lower grain": 0.735, "upper grain": 0.768}, "percent_of_channels_reflected": {"lower grain": 51.3, "upper grain": 53.4}, "percent_that_must_reflect_for_want_of_a_channel_at_the_same_wavevector_of_this_cell": {"lower grain": 6.0, "upper grain": 10.0}, "program's_estimate_of_the_k_sum's_error_in_the_conductance_percent": 0.7}, "PBEsol+SOC": {"specific_resistance_fOhm_m2": 1.35, "conductance_per_fOhm_m2": 0.3857, "perfect_crystal's_ballistic_conductance_per_fOhm_m2": {"lower grain": 0.792, "upper grain": 0.812}, "percent_of_channels_reflected": {"lower grain": 51.3, "upper grain": 52.5}, "percent_that_must_reflect_for_want_of_a_channel_at_the_same_wavevector_of_this_cell": {"lower grain": 9.0, "upper grain": 11.0}, "program's_estimate_of_the_k_sum's_error_in_the_conductance_percent": 0.8}}, "range_across_methods_as_percent_of_their_mean": 26.0, "resistivity_that_one_such_boundary_across_a_line_every_10_nm_would_add_uOhm_cm": {"r²SCAN": 12.1, "PBEsol": 11.3, "LAK": 14.6, "PBEsol+SOC": 13.5}, "copper_calculated_likewise": {"boundary": "Σ5 (210)[001] symmetric tilt boundary", "specific_resistance_fOhm_m2": {"r²SCAN": 0.142, "PBEsol": 0.14, "LAK": 0.146}, "this_boundary's_over_that": {"r²SCAN": 8.5, "PBEsol": 8.1, "LAK": 10}}, "the_boundary": {"about": "In r²SCAN, for the clean boundary in the periodic bicrystal. A bond joins atoms within 3.83 Å. An atom is disturbed if its neighbours lie, as a root mean square, over a tenth of the shortest bond from their places in either grain.", "lattice_constants_A": [3.169, 3.169, 3.169], "energy_J_m2": 1.416, "excess_volume_A3_per_A2": 0.14, "repeat's_area_A2": 52.2, "the_boundary's_plane_is": "no mirror or glide plane", "disturbed_atoms_per_nm2": 24.9, "net_bonds_missing_per_nm2": 7.7, "shortest_distances_A": {"bicrystal": {"W–W": 2.55}, "bulk": {"W–W": 2.74}}}, "its_electrons": {"method": "r²SCAN", "percent_reflected_at_0.15_eV_below_the_Fermi_level_at_it_and_0.15_eV_above": [51, 51, 53], "least_and_most_Bader_charge_e": {"between_the_crystals": {"W": [-0.13, 0.11]}, "in_the_lower_crystal": {"W": 0.01}}}, "structure": {"repeat_in_the_plane_A": [[4.4816, 0.0, 0.0], [-2.2408, 11.6436, 0.0]], "lower_crystal": {"fills_the_heights_below_A": 3.306, "vectors_A": [[-4.4816, 0.0, 0.0], [2.2408, -3.8812, 0.0], [-2.2408, 1.2937, 0.9148]], "atoms_A": [["W", 0.0, 5.175, 5.593]]}, "atoms_between_A": [["W", 0.0, 2.587, 3.763], ["W", 0.0, 10.351, 3.759], ["W", 2.241, 6.468, 3.762], ["W", 2.241, 3.88, 4.68], ["W", 0.0, 0.001, 4.678], ["W", 0.0, 7.764, 4.675], ["W", 0.0, 5.175, 5.588], ["W", 2.241, 1.292, 5.591], ["W", 2.241, 9.058, 5.586], ["W", 2.241, 6.47, 6.5], ["W", 0.0, 10.35, 6.509], ["W", 0.0, 2.588, 6.507], ["W", 2.241, 3.88, 7.418], ["W", 0.0, 7.765, 7.425], ["W", 0.0, 0.0, 7.426], ["W", 0.0, 5.181, 8.334], ["W", 2.241, 1.289, 8.336], ["W", 2.241, 9.057, 8.339], ["W", 2.241, 6.475, 9.235], ["W", 0.0, 2.589, 9.248], ["W", 0.0, 10.348, 9.252], ["W", 2.241, 3.888, 10.132], ["W", 0.0, 7.763, 10.171], ["W", 0.0, 0.001, 10.173], ["W", 2.241, 1.3, 11.063], ["W", 2.241, 9.066, 11.069], ["W", 0.0, 5.18, 11.098], ["W", 2.241, 6.538, 11.969], ["W", 0.0, 2.566, 11.995], ["W", 0.0, 10.333, 12.004], ["W", 2.241, 4.115, 12.822], ["W", 0.0, 7.751, 12.893], ["W", 2.241, 11.566, 12.946], ["W", 2.241, 1.739, 13.753], ["W", 2.241, 8.935, 13.895], ["W", 0.0, 4.063, 14.31], ["W", 0.0, 10.919, 14.662], ["W", 2.241, 6.293, 14.803], ["W", 0.0, 1.502, 15.218], ["W", 0.0, 8.409, 15.544], ["W", 2.241, 3.668, 15.79], ["W", 2.241, 10.564, 16.132], ["W", 0.0, 5.83, 16.337], ["W", 2.241, 1.071, 16.746], ["W", 2.241, 7.966, 16.991], ["W", 0.0, 3.236, 17.325], ["W", 0.0, 10.118, 17.653], ["W", 2.241, 5.387, 17.911], ["W", 0.0, 0.639, 18.246], ["W", 0.0, 7.532, 18.534], ["W", 2.241, 2.806, 18.845], ["W", 2.241, 9.693, 19.153], ["W", 0.0, 4.962, 19.427], ["W", 2.241, 0.213, 19.774], ["W", 2.241, 7.109, 20.055], ["W", 0.0, 2.375, 20.365], ["W", 0.0, 9.264, 20.677], ["W", 2.241, 4.529, 20.973], ["W", 2.241, 11.426, 21.286], ["W", 0.0, 6.682, 21.59], ["W", 2.241, 1.94, 21.895], ["W", 2.241, 8.837, 22.199], ["W", 0.0, 4.098, 22.498]], "upper_crystal": {"fills_the_heights_above_A": 22.654, "vectors_A": [[4.4816, 0.0, 0.0], [2.2408, 11.6436, 0.0], [-2.2408, -4.7437, 0.3049]], "atoms_A": [["W", 0.0, 4.959, 19.452]]}}, "run_times": ["r²SCAN relaxation between two leads, in our DFT code (110 atoms): 116 s on 32 vCPUs (AMD EPYC).", "r²SCAN transmission in our DFT code (160 atoms): 3,540 s on 32 vCPUs (Intel Xeon).", "PBEsol transmission in our DFT code (160 atoms): 4,251 s on 32 vCPUs (AMD EPYC 9755).", "LAK transmission in our DFT code (160 atoms): 4,833 s on 32 vCPUs (AMD EPYC 9755).", "PBEsol+SOC transmission in our DFT code (160 atoms): 897 s on one H100."]}